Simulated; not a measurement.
{"formula": "Ba2BiSbO6", "space_group": "R-3", "property": "point defect", "of": {"defect": "Si on Sb's site"}, "method": {"name": "HSE06 supercell at one k-point, with the atoms held where r²SCAN left them after a search in PBEsol, and corrected for its size", "program": "VASP 6.6.1, with our DFT code for the band gap and the permittivities, and pydefect 0.10.1 for the correction"}, "notes": ["Charges from +1 to −1 were calculated, in a supercell of 60 atoms whose images lie 10.4 Å apart. There, at one mean-value k-point, away from Γ, VASP relaxed nine defect structures with PBEsol, and then, with r²SCAN, the best at each charge that the defect held. A relaxation stops, often at its first step in the second functional, once it is predicted to gain under 4 meV more in the first or 8 meV in the second, and that gain is counted. One that runs out of steps may have up to 50 meV left. The size correction (after Kumagai and Oba) uses a static permittivity of 29 to 35 by axis.", "This Si has no valence electron left to give once the defect's charge is −1, so at +1 the further holes are on the host's atoms. Only the nearest neighbours are listed, so longer bonds may be left out.", "In such a compound of Bi, HSE06's gap may be too wide as well as too narrow, and the levels' depths err with it.", "The remaining notes are on the crystal's structure and ground state.", "With spin–orbit coupling a gap in r²SCAN is usually too narrow, so it needn't be nearer the real one than the gap without."], "structure": {"cell": {"a": 6.08, "c": 14.73}, "sites": [["Ba", "6c", 0, 0, 0.251], ["Bi", "3a", 0, 0, 0], ["Sb", "3b", 0, 0, 0.5], ["O", "18f", 0.027, 0.4679, 0.2448]], "relaxed_in": "r²SCAN", "starting_structure": "a measured one from the Crystallography Open Database"}, "values": {"host_band_gap_eV": 2.87, "stable_charges": [1, -1], "transition_levels": [{"charges": "+1/-1", "above_valence_band_eV": 0.66, "below_conduction_band_eV": 2.2}]}, "ground_state": {"method": "r²SCAN", "program": "our DFT code", "energy_above_hull_meV_per_atom": 0, "magnetic_order": "none"}, "notes_on_the_results": {"notes": ["VASP then ran HSE06 on four of the defect's structures and on the perfect cell, with the atoms held. Those are the states that were stable in r²SCAN or might become so, and the hybrid hasn't tested any other charge. The valence-band top is the perfect cell's highest level, moved by r²SCAN's step from its k-point to the true top, and the gap of 2.9 eV is HSE06's by our DFT code. These values leave out spin–orbit coupling, which narrows the ground state's gap by 0.27 eV.", "As the Fermi level rises through the gap, the defect's charge goes from +1 to −1. (+1/−1) lies 0.66 eV above the valence-band top and 2.20 eV below the conduction-band bottom. It takes more than one electron at once (negative U), and there the charge 0 lies 0.15 eV higher.", "Counting from the valence-band top, the study from r²SCAN's energies, in the same gap, has (+1/−1) at 0.75 eV.", "At a charge of −1, it has 6 O at 1.86 Å, where Sb had 6 O at 2.00 Å. At a charge of +1, it has 5 O at 1.71 to 1.83 Å, where Sb had 6 O at 2.00 Å (of which 1 O is now 2.67 Å away), and lies 0.3 Å off the site.", "The remaining notes are on the crystal's structure and ground state.", "Without spin–orbit coupling, a wide gap in r²SCAN of an oxide of Bi is typically within about 10% of the measured edge of absorption."], "on_the_method": {"known_error": "Only two deep acceptors' levels were checked, which were 0.06 and 0.13 eV deeper than measured."}}, "run_times": {"this_property": ["Our DFT code, r²SCAN single point (10 atoms, 4×4×4 k-mesh): 6 s on 4 vCPUs (AMD EPYC).", "Our DFT code, HSE06 single point with band energies (10 atoms, 4×4×4 k-mesh, bands at 2 k-points): 34 s on 16 vCPUs (AMD EPYC).", "Our DFT code, r²SCAN single point with band energies (10 atoms, 5×5×5 k-mesh, bands at 4 k-points): 9 s on 4 vCPUs (AMD EPYC).", "Our DFT code, r²SCAN DFPT Γ-point phonons, permittivity and Born charges with their ground state (10 atoms, 4×4×4 k-mesh, further k-points of its own for the field's response): 26 s on 16 vCPUs (AMD EPYC).", "pydefect, finite-size charge corrections, 14 runs: 1 to 3 s each on 4 vCPUs (AMD EPYC), summing to 28 s.", "Its runs, timed or not, include those on the perfect crystal, and the semilocal search for the defect's structures."]}}